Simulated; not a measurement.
{"material": "Fd-3m LaRh₂(111) on Fd-3m LaMg₂(111)", "family": "joints between two conductors", "design": {"substrate": "LaMg2", "film": "LaRh2", "fit": 1}, "method": "One abrupt interface between two stoichiometric slabs in vacuum, at 0 K, with the film strained to the substrate. Indices are on the axes of each space group's standard setting. Each crystal was relaxed beforehand in r²SCAN+rVV10 in VASP. The learned potential PET-MAD ranked its faces and endings, and with D3 chose the arrangement, and but for magnetic metals and some other magnets set the film's thinning and inner displacements and each slab's far face, which DFT holds as they are. r²SCAN+rVV10 in our DFT code (PAW, 480 eV, dipole correction) relaxed up to 6 Å on each side of the interface, and the same atoms of each slab alone, for up to three pairs of endings. The values are those of the pair with the highest work of separation less the cost of its two cuts, which is the potential's less what the bare slabs gain in DFT.", "check_against_measurements": {"summary": "The works were compared with published values for 30 pairs. The 6 pairs of solid elements, whose values rest on estimated surface energies, were 0.27 J/m² off (root mean square), but the 24 of a metal on a carbide, nitride or boride, mostly measured as liquid drops and then raised by 28% (the median by which the solid metals' calculated surface energies exceed their liquids' measured surface tensions), were 1.3 J/m² too high on average, and their differences hardly beat predicting none (1.15 against 1.26 J/m²). The work functions of 41 faces, nearly all of elements, were 0.31 eV off, and 0.11 eV too low on average. Works between other compounds, and the distance, are unchecked. About a fifth of the library was added after this comparison: most of its magnets, ordered alloys and semimetals, every crystal of over 24 atoms, and those with Pr, Nd or a noble gas.", "properties": {"work of separation": {"bar": "missed, with an error in a change of 1.18 J/m², against a bar of 0.45 and 1.44 for predicting no change", "least_change_taken_as_resolved": "1.45 J/m²"}, "contact potential": {"bar": "missed, with an error in a change of 0.41 eV, against a bar of 0.30 and 0.82 for predicting no change", "least_change_taken_as_resolved": "0.45 eV"}}}, "warnings": ["Nothing tests how far the two crystals would react in time, or whether this interface could be grown. Other faces, endings or oxygen contents can give very different values."], "caution": "Some of these results are doubtful; see the notes after them.", "substrate": {"formula": "LaMg2", "space_group": "Fd-3m", "lattice_lengths_A": [8.759, 8.759, 8.759], "face": "(111)", "cells_in_the_ending": 1, "outer_planes_before_relaxing": "La, Mg at 0.6 Å, La at 1.3 Å", "on_the_relaxed_bare_face": "each element's outermost atom lies at a depth of 0.0 Å for La and 0.4 Å for Mg", "bare_work_function_eV": 3.12}, "film": {"formula": "LaRh2", "space_group": "Fd-3m", "lattice_lengths_A": [7.628, 7.628, 7.628], "face": "(111)", "cells_in_the_ending": 1, "outer_planes_before_relaxing": "Rh, La at 0.6 Å, Rh₃ at 2.2 Å", "on_the_relaxed_bare_face": "each element's outermost atom lies at a depth of 0.0 Å for Rh and 0.3 Å for La", "note": "The lattice lengths are the unstrained crystal's, and the bare levels the strained film's.", "bare_work_function_eV": 3.06}, "fit": "4 cells of LaRh₂(111) on 3 of LaMg₂(111), with [1-10] along [1-21], in 99.7 Å² and 126 atoms; the film is strained by −0.6% and −0.6% in the plane and +0.6% along its normal", "values": {"work_of_separation_J_per_m2": 2.7, "shortest_distance_across_A": 2.46, "contact_potential_eV": -0.05}, "standard_errors": {}, "definitions": {"work_of_separation_J_per_m2": "The energy to part the interface into two relaxed slabs, with the film still strained.", "shortest_distance_across_A": "The shortest distance between an atom of the substrate and one of the film.", "contact_potential_eV": "The film's work function less the substrate's, on the bare faces that join."}, "search": ["the learned potential PET-MAD, with D3's dispersion, relaxed 32 placings of 4 pairs of endings, and has a work of separation of 2.63 J/m² for this one", "LaMg₂ ends, before relaxing and in one cell of its face, in La, Mg at 0.6 Å, La at 1.3 Å", "LaRh₂ ends, before relaxing and in one cell of its face, in Rh, La at 0.6 Å, Rh₃ at 2.2 Å"], "other_endings": ["in the same DFT with LaMg₂ ending in Mg₃, La at 1.9 Å, Mg at 2.5 Å, which ranks 0.64 J/m² behind: contact potential −0.79 eV and work of separation 2.06 J/m², with a bare work function of 3.85 eV for LaMg₂ and Rh–Mg nearest across (its joined cell's furthest atom, of Mg, moved 2.42 Å; less sure, for a rearranged joined cell and the start of a reaction or of mixing)", "in the same DFT with LaMg₂ ending in Mg₃, La at 1.9 Å, Mg at 2.5 Å and LaRh₂ ending in La, Rh₃ at 1.7 Å, which ranks 0.92 J/m² behind: contact potential −1.70 eV and work of separation 1.77 J/m², with a bare work function of 3.85 eV for LaMg₂, a bare work function of 2.15 eV for LaRh₂ and Rh–Mg nearest across (its joined cell's furthest atom, of Mg, moved 3.30 Å; less sure, for a rearranged joined cell)"], "bonding": "shortest distance across 2.46 Å (Rh–La, the film's atom first); contacts within 1.17 times their covalent radii and 0.7 Å of both atoms' shortest: Rh–La 17.1 per nm² at 2.46–3.34 Å, Rh–Mg 3.0 per nm² at 2.54–2.72 Å, La–La 7.0 per nm² at 3.25–3.82 Å, La–Mg 1.0 per nm² at 3.39 Å", "structure": {"cell_A": [[0.0, 10.727, 0.0], [-9.29, -5.364, 0.0], [0.0, 0.0, 40.32]], "symbols": "Mg Mg Mg La Mg La Mg Mg Mg La Mg La Mg Mg Mg La Mg La Mg Mg Mg La Mg La Mg Mg Mg La Mg La Mg Mg Mg La Mg La Mg Mg Mg La Mg La Mg Mg Mg La Mg La Mg Mg Mg La Mg La La Rh Rh Rh La Rh La Rh Rh Rh La Rh La Rh Rh Rh La Rh La Rh Rh Rh La Rh La Rh Rh Rh La Rh La Rh Rh Rh La Rh La Rh Rh Rh La Rh La Rh Rh Rh La Rh La Rh Rh Rh La Rh La Rh Rh Rh La Rh La Rh Rh Rh La Rh La Rh Rh Rh La Rh", "substrate_atoms": 54, "positions_from_the_learned_potential_A": [[-4.66, 2.68, 6.6], [-7.75, 2.68, 6.6], [-3.11, -0.01, 6.6], [-6.21, -0.0, 8.39], [-6.2, 3.57, 9.05], [-3.1, 1.79, 9.6], [-7.74, 4.47, 11.52], [-4.65, 4.47, 11.52], [-6.19, 1.79, 11.52], [-3.1, 1.79, 13.42], [-6.19, 0.0, 14.05], [-6.2, 3.6, 14.73], [-1.61, 0.93, 16.49], [-4.67, 0.88, 16.71], [-3.12, 3.65, 16.49], [-6.31, 2.88, 20.65], [-2.97, 2.09, 18.95], [-6.56, -1.72, 20.77], [-7.76, -2.68, 6.6], [-1.56, 2.68, 6.6], [-6.21, 5.35, 6.6], [-0.01, -0.0, 8.39], [-0.01, 3.57, 9.05], [-6.2, -3.57, 9.6], [-1.55, 4.47, 11.52], [-7.74, -0.89, 11.52], [-9.29, -3.58, 11.52], [-6.19, -3.58, 13.42], [0.0, 0.0, 14.05], [-0.01, 3.6, 14.68], [-4.62, 6.31, 16.41], [-7.81, -4.42, 16.39], [-6.18, -1.86, 16.63], [-9.18, -1.71, 18.24], [-6.26, 6.14, 18.86], [-0.36, -0.08, 19.55], [-1.57, 8.04, 6.6], [-4.65, -2.68, 6.6], [-0.01, 5.35, 6.6], [-3.11, 5.36, 8.39], [-3.1, 8.93, 9.05], [-0.01, 7.15, 9.6], [-4.65, -0.89, 11.52], [-1.55, 9.83, 11.52], [-3.1, 7.15, 11.52], [0.0, 7.15, 13.42], [-3.1, 5.36, 14.05], [-3.09, -1.75, 14.71], [-7.7, 0.86, 16.43], [-1.52, 6.25, 16.57], [-9.27, 3.56, 16.53], [-3.22, 8.72, 18.6], [-9.05, 1.68, 18.9], [-2.23, 5.55, 20.6], [-1.84, 5.79, 33.72], [-8.8, -3.63, 32.26], [-1.86, 3.1, 32.26], [-8.79, -0.91, 32.26], [-1.85, 5.78, 30.52], [-0.3, 3.1, 30.12], [-3.4, 3.1, 29.49], [-1.07, 4.44, 27.86], [-3.39, 5.78, 27.86], [-1.07, 1.76, 27.85], [-3.41, 3.04, 26.23], [-1.84, 5.82, 25.65], [-0.29, 3.15, 25.15], [-2.64, 7.11, 23.43], [-0.33, 5.73, 23.42], [-2.67, 4.46, 23.51], [-0.5, 2.81, 21.89], [-3.32, 8.42, 21.05], [-1.84, 0.43, 33.72], [-8.8, 1.74, 32.26], [-1.86, 8.46, 32.26], [-8.79, 4.46, 32.26], [-1.85, 0.42, 30.52], [-0.3, 8.46, 30.12], [-3.4, 8.47, 29.49], [-1.07, 9.81, 27.86], [-3.39, 0.42, 27.86], [-1.07, 7.12, 27.85], [-3.42, 8.51, 26.19], [-1.81, 0.4, 25.65], [-0.29, 8.49, 25.16], [-2.6, 1.8, 23.56], [-0.28, 0.4, 23.37], [-2.55, -0.96, 23.47], [-0.31, 8.27, 21.95], [-3.41, 3.18, 21.21], [-6.49, 3.11, 33.72], [-4.15, -0.95, 32.26], [-6.51, 0.42, 32.26], [-4.15, 1.78, 32.26], [-6.49, 3.1, 30.52], [-4.94, 0.42, 30.12], [-8.04, 0.42, 29.49], [-5.71, 1.76, 27.86], [-8.04, 3.1, 27.86], [-5.72, -0.92, 27.85], [-8.03, 0.44, 26.16], [-6.52, 3.08, 25.62], [-5.0, 0.41, 24.96], [-7.29, 4.39, 23.42], [-4.96, 3.08, 23.44], [-7.22, 1.7, 23.24], [-4.06, 0.44, 21.69], [-7.82, 5.77, 21.05], [-6.49, -2.26, 33.72], [-4.15, 4.42, 32.26], [-6.51, 5.78, 32.26], [-4.15, 7.14, 32.26], [-6.49, -2.26, 30.52], [-4.94, 5.78, 30.12], [-8.04, 5.78, 29.49], [-5.71, 7.12, 27.86], [-8.04, -2.26, 27.86], [-5.72, 4.44, 27.85], [-8.04, 5.81, 26.18], [-6.48, -2.26, 25.62], [-4.92, 5.75, 25.22], [-7.3, -0.93, 23.38], [-4.94, -2.22, 23.38], [-7.28, -3.61, 23.47], [-5.13, 5.91, 22.04], [-8.31, 0.23, 21.04]], "relaxed_positions_A": [[-4.66, 2.68, 6.6], [-7.75, 2.68, 6.6], [-3.11, -0.01, 6.6], [-6.21, -0.0, 8.39], [-6.2, 3.57, 9.05], [-3.1, 1.79, 9.6], [-7.74, 4.47, 11.52], [-4.65, 4.47, 11.52], [-6.19, 1.79, 11.52], [-3.1, 1.79, 13.42], [-6.19, 0.0, 14.05], [-6.23, 3.57, 14.7], [-1.62, 0.91, 16.57], [-4.67, 0.84, 16.71], [-3.08, 3.62, 16.43], [-6.36, 2.97, 20.74], [-3.1, 2.23, 18.96], [-6.52, -1.78, 20.84], [-7.76, -2.68, 6.6], [-1.56, 2.68, 6.6], [-6.21, 5.35, 6.6], [-0.01, -0.0, 8.39], [-0.01, 3.57, 9.05], [-6.2, -3.57, 9.6], [-1.55, 4.47, 11.52], [-7.74, -0.89, 11.52], [-9.29, -3.58, 11.52], [-6.19, -3.58, 13.42], [0.0, 0.0, 14.05], [-0.01, 3.57, 14.64], [-4.66, 6.22, 16.5], [-7.85, -4.44, 16.4], [-6.19, -1.89, 16.63], [-9.17, -1.72, 18.32], [-6.46, 6.16, 18.91], [-0.53, -0.0, 19.69], [-1.57, 8.04, 6.6], [-4.65, -2.68, 6.6], [-0.01, 5.35, 6.6], [-3.11, 5.36, 8.39], [-3.1, 8.93, 9.05], [-0.01, 7.15, 9.6], [-4.65, -0.89, 11.52], [-1.55, 9.83, 11.52], [-3.1, 7.15, 11.52], [0.0, 7.15, 13.42], [-3.1, 5.36, 14.05], [-3.08, -1.77, 14.76], [-7.71, 0.84, 16.44], [-1.53, 6.25, 16.62], [-9.28, 3.58, 16.6], [-3.27, 8.67, 18.62], [-8.99, 1.7, 18.94], [-2.11, 5.59, 20.73], [-1.83, 5.79, 33.75], [-8.79, -3.63, 32.29], [-1.85, 3.1, 32.3], [-8.78, -0.9, 32.29], [-1.84, 5.78, 30.55], [-0.29, 3.1, 30.16], [-3.38, 3.1, 29.52], [-1.05, 4.44, 27.89], [-3.38, 5.78, 27.89], [-1.06, 1.76, 27.89], [-3.4, 3.07, 26.26], [-1.82, 5.81, 25.69], [-0.27, 3.13, 25.23], [-2.61, 7.13, 23.49], [-0.31, 5.74, 23.47], [-2.66, 4.47, 23.57], [-0.44, 2.88, 22.02], [-3.29, 8.44, 21.14], [-1.83, 0.43, 33.75], [-8.79, 1.74, 32.29], [-1.85, 8.46, 32.3], [-8.78, 4.46, 32.29], [-1.84, 0.42, 30.55], [-0.29, 8.46, 30.16], [-3.38, 8.47, 29.52], [-1.05, 9.81, 27.89], [-3.38, 0.42, 27.89], [-1.06, 7.13, 27.89], [-3.4, 8.49, 26.23], [-1.81, 0.41, 25.68], [-0.27, 8.48, 25.22], [-2.61, 1.79, 23.57], [-0.28, 0.4, 23.43], [-2.58, -0.93, 23.46], [-0.3, 8.35, 22.03], [-3.36, 3.18, 21.3], [-6.48, 3.11, 33.75], [-4.14, -0.94, 32.29], [-6.5, 0.42, 32.3], [-4.14, 1.78, 32.29], [-6.48, 3.1, 30.55], [-4.93, 0.42, 30.16], [-8.03, 0.42, 29.52], [-5.7, 1.76, 27.89], [-8.03, 3.1, 27.89], [-5.7, -0.92, 27.89], [-8.01, 0.42, 26.22], [-6.51, 3.07, 25.63], [-4.97, 0.42, 25.06], [-7.28, 4.4, 23.39], [-4.95, 3.1, 23.45], [-7.23, 1.7, 23.3], [-4.23, 0.5, 21.78], [-7.91, 5.83, 21.16], [-6.48, -2.25, 33.75], [-4.14, 4.42, 32.29], [-6.5, 5.78, 32.3], [-4.14, 7.14, 32.29], [-6.48, -2.26, 30.55], [-4.93, 5.78, 30.16], [-8.03, 5.79, 29.52], [-5.7, 7.13, 27.89], [-8.03, -2.26, 27.89], [-5.7, 4.44, 27.89], [-8.03, 5.79, 26.21], [-6.47, -2.25, 25.65], [-4.94, 5.77, 25.23], [-7.29, -0.92, 23.46], [-4.93, -2.22, 23.38], [-7.26, -3.6, 23.48], [-5.06, 5.89, 22.06], [-8.27, 0.25, 21.12]], "largest_force_eV_per_A": 0.043}, "notes_on_the_results": {"warnings": ["The joined cell has rearranged, moving an atom of La in LaMg₂ by 2.3 Å, and another search could end elsewhere.", "The crystals have begun to react or mix, and the values include that. These atoms have lost at least half of their shortest bonds to their own crystal, and are bonded to the other: 1 La of LaMg₂ (from Mg to Rh)."]}, "run_times": ["structure search with the learned potential PET-MAD and D3 (126 atoms): 377 s on 16 vCPUs (AMD EPYC).", "r²SCAN+rVV10 relaxation of a slab in our DFT code, 4 runs (72 to 126 atoms): 625 to 2,354 s each on 16 vCPUs (AMD EPYC, Intel Xeon).", "r²SCAN+rVV10 single point of a slab in our DFT code, 4 runs (72 to 126 atoms): 433 to 10,521 s each on 16 vCPUs (AMD EPYC, Intel Xeon).", "r²SCAN+rVV10 relaxation of a slab in our DFT code, 3 runs (54 to 126 atoms): 53 to 1,206 s each on 16 vCPUs (AMD EPYC, Intel Xeon).", "r²SCAN+rVV10 single point of a slab in our DFT code, 3 runs (54 to 126 atoms): 66 to 439 s each on 16 vCPUs (AMD EPYC)."]}